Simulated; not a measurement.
{"formula": "AgAl2", "space_group": "Pmmn", "property": "plasma frequency and Fermi velocity", "method": {"name": "r²SCAN", "program": "The DFT code and BoltzTraP2 26.3.1", "known_error": "In our tests on 28 metals, its plasma frequencies missed the measured ones by 13% in the median and were mostly too high, most of all in the magnets Fe and FeSn, at 1.7 and 2.6 times the measured."}, "notes": ["BoltzTraP2 interpolated the bands from 891 irreducible k-points. The sums over the Fermi surface are at 300 K, without spin–orbit coupling. The plasma frequency is Drude's, unscreened. All electrons are taken to have one mean free path λ, which isn't calculated. Correlations that make electrons heavier are left out."], "caution": "The crystal's structure or ground state is in some doubt; see the notes after the results.", "structure": {"origin_choice": 2, "cell": {"a": 2.914, "b": 4.005, "c": 8.366}, "sites": [["Ag", "2a", 0.25, 0.25, 0.0931], ["Al", "2a", 0.25, 0.25, 0.4219], ["Al", "2a", 0.25, 0.25, 0.7531]], "relaxed_in": "r²SCAN", "starting_structure": "a calculated one from the Alexandria database"}, "values": {"plasma_frequency_eV": 8.31, "rms_fermi_velocity_1e5_m_per_s": 12.0, "resistivity_times_mean_free_path_1e-16_ohm_m2": 9.12, "lowest_plasma_frequency_eV": 7.67, "highest_plasma_frequency_eV": 9.08, "resistivity_times_mean_free_path_along_best_axis_1e-16_ohm_m2": 7.76, "resistivity_times_mean_free_path_along_worst_axis_1e-16_ohm_m2": 10.9}, "ground_state": {"method": "r²SCAN", "program": "dft", "energy_above_hull_meV_per_atom": 16, "magnetic_order": "none"}, "notes_on_the_results": {"notes": ["The plasma frequency is 9.08 eV along b, 8.13 along c and 7.67 along a, with a root mean square of 8.31. On their own k-mesh, these sums have 0.30 states per eV and atom at the Fermi level.", "The resistivity times λ is 7.76 × 10⁻¹⁶ Ω m² along b, 9.26 along c and 10.9 along a, with a harmonic mean of 9.12.", "The remaining notes are on the crystal's structure and ground state.", "Another structure of this formula, one from Alexandria in space group P-3m1, lies 13 meV per atom below the crystal."]}, "run_times": {"this_property": ["r²SCAN single point with band energies, 3 runs (6 atoms, 420 k-points): from 11 s (bands at 138 k-points) to 14 s (bands at 320 k-points) on 4 vCPUs (AMD EPYC), summing to 38 s.", "r²SCAN single point with band energies, 2 runs (6 atoms, 420 k-points): 7 s (bands at 360 k-points) and 8 s (bands at 891 k-points) on 16 vCPUs (AMD EPYC).", "BoltzTraP2, band interpolation and Boltzmann transport, 3 runs (6 atoms, 5 bands): from 11 s (138 irreducible k-points) to 22 s (891 irreducible k-points) on 4 vCPUs (Intel Xeon), summing to 55 s.", "Together these used 10 vCPU-minutes."]}}